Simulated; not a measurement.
{"subject": "Diffusion of one Zn adatom on Ag(100)", "series": ["Adatoms on Ag(100), in which the adatom changes", "Zn adatoms on metals' fcc (100) faces, in which the substrate's metal changes"], "substrate": "The cell has Ag₈₀ and one adatom, in 11.53 × 11.53 Å at 90°, and is 23.7 Å high. It was cut from the fcc crystal (a = 4.077 Å in r²SCAN+rVV10), with close-packed rows along x, and its lowest 32 atoms are held. The clean slab was relaxed in each semilocal method, also from one random shake, which found nothing lower by over 0.02 eV. No other reconstruction was tried, whatever the real face does.", "method": {"r²SCAN+rVV10": "Plane-wave PAW in the DFT code, with a cutoff of 450 eV (the middle of a smooth one), 3 × 3 k-points centred on Γ, Gaussian smearing of 0.15 eV extrapolated to zero, and a dipole correction. Sites and saddles were run without spin, unless a test of each found a lower magnetic state. Each site and saddle is converged to 0.03 eV/Å on DFT's own forces, and each saddle's DFT curvature along its path is negative or nearly zero, unless a doubt says otherwise. Forces had an SCF tolerance of 1e-6 eV an atom, which is looser than the default. Each energy had the default, and the program's search for lower electronic states.", "PBEsol": "Converged in the same way at its own lattice constant (-0.6%), with a cutoff of 420 eV. Its points began at r²SCAN+rVV10's, and it had no search of its own for other sites or paths.", "RPBE": "Converged in the same way at its own lattice constant (+3.3%), with a cutoff of 420 eV. Its points began at r²SCAN+rVV10's, and it had no search of its own for other sites or paths.", "search": "The learned potential PET-MAD-S v1.6.0, corrected to this case's 15 r²SCAN+rVV10 points, proposed the structures. From 4 unlike places it found 1 site and traced 1 path between sites, and 2 exchanges with one surface atom, of which DFT followed the lowest if it came within about 0.6 eV of the hops. Every energy here is DFT's, but which sites a saddle joins, and the stability of each point in other directions, rest on that corrected potential.", "left_out": "The energies have no zero-point or thermal part, and no spin–orbit coupling. The cell is neutral, and the surface has no defects but those named."}, "known_errors": ["Against 87 measured barriers on flat faces, mostly of metals, r²SCAN+rVV10's median error is 26% (0.08 eV), more often too high than too low, which misses our mark of 20%. Between cases that share an adatom or a substrate and differ by over 0.1 eV, it has the right order in 169 of 186 pairs, with a mean error of 47% of the mean difference. The measurements have errors too, and those of different laboratories sometimes differ severalfold. On the 67 that all three have, the median errors are 25% in r²SCAN+rVV10, 26% in PBEsol and 19% in RPBE.", "Against 26 measured adsorption energies of metal atoms, nearly all on metals, r²SCAN+rVV10's median error is 26% (0.53 eV; always guessing the measured median gives 15%), and it binds too strongly in 21. That misses our mark of 10%.", "A harder search from other starts, begun on another potential, was made for 24 random cases of this sort. It changed none of 31 barriers by over 0.03 eV, and 2 more had a value in only one of the searches. Rearranged structures are only met by chance, and it met one over 0.1 eV below the usual search's lowest in 1 of those cases. In one its lowest site was 1.6 eV (20%) higher.", "In 15 random cases on flat metals, two more layers with a finer k-mesh and more vacuum changed barriers by a mean of 0.01 eV (2% of their mean size) and at most 0.03 eV, and adsorption energies by a mean of 0.04 eV (1% or less of their mean size) and at most 0.14 eV. In 1 case the larger cell gave no barrier. In one more the two cells' lowest sites were unlike structures, 2.8 eV apart.", "In 11 random cases on flat metals, a wider cell changed barriers by a mean of 0.01 eV (3% of their mean size) and at most 0.07 eV, and adsorption energies by a mean of 0.04 eV (1% of their mean size) and at most 0.11 eV. In one more the two cells' lowest sites were unlike structures, 1.1 eV apart."], "meanings": "An adsorption energy is from the clean slab and the free atom, and is negative where the atom binds. A barrier for hopping is the highest saddle on the lowest route that was found from the adatom's lowest site to a copy of it, less that site's energy. A structure counts as rearranged, and not as a site, if an atom of the slab has left its place, or if the adatom lies over 2 Å below where it would touch the slab from above (by covalent radii). In an exchange the adatom takes a surface atom's place, and that atom becomes the adatom. Its barrier also counts from the lowest site.", "energies_eV": {"barrier for hopping, in the easiest direction": {"r²SCAN+rVV10": 0.373, "PBEsol": 0.407, "RPBE": 0.219}, "barrier for exchange with a surface atom": {"r²SCAN+rVV10": 0.509, "PBEsol": 0.558, "RPBE": 0.323}, "adsorption energy": {"r²SCAN+rVV10": -1.362, "PBEsol": -1.34, "RPBE": -0.556}}, "agreement_between_methods": ["The barrier for hopping spans 0.188 eV among these 3 methods, or 56% of their mean size.", "The adsorption energy spans 0.806 eV among these 3 methods, or 74% of their mean size.", "Of the easiest hop and exchange, the easiest hop is lower in r²SCAN+rVV10, PBEsol and RPBE.", "They agree on the sign of each energy that more than one of them gives."], "rates_per_second": {"about": "At 25, 100, 250 and 400 °C, for crossing one copy of that saddle from the site that its barrier counts from, by transition-state theory with no tunnelling or recrossing. Every method takes r²SCAN+rVV10's prefactors, which treat the adatom alone, on a held slab, as a quantum harmonic oscillator. The prefactors haven't been checked against measurements, and an error of 0.1 eV in a barrier changes a rate 49-fold at 25 °C and 5.6-fold at 400 °C.", "hopping, in the easiest direction": {"prefactor": "4.5e12, 4.5e12, 4.5e12, 4.5e12 (from vibrations of 3.3, 3.3 and 3.4 THz at the site, and 2.3 and 3.7 THz across the saddle)", "r²SCAN+rVV10": "2.2e6, 4.1e7, 1.1e9, 7.2e9", "PBEsol": "6.0e5, 1.4e7, 5.4e8, 4.0e9", "RPBE": "9.0e8, 5.0e9, 3.5e10, 1.0e11", "fastest_over_slowest": "1.5e3, 3.5e2, 65, 26"}, "exchange with a surface atom": {"prefactor": "4.5e12, 4.5e12, 4.5e12, 4.5e12 (assumed to be that for hopping in the easiest direction, so these rates may be tenfold off or more)", "r²SCAN+rVV10": "1.1e4, 6.0e5, 5.6e7, 6.9e8", "PBEsol": "1.7e3, 1.3e5, 1.9e7, 3.0e8", "RPBE": "1.6e7, 2.0e8, 3.5e9, 1.7e10", "fastest_over_slowest": "9.4e3, 1.5e3, 1.8e2, 57"}}, "routes_in_r²SCAN+rVV10": {"barrier for hopping, in the easiest direction": "Routes of this height span the whole plane. On the corrected potential one of them has 1 move, of 2.9 Å, and advances by (2.9, 0.0) Å.", "barrier for exchange with a surface atom": "On the corrected potential the Ag atom that is pushed out ends 3.8 Å from where the adatom was."}, "sites_and_saddles_in_r²SCAN+rVV10": {"lowest site": {"place": "a fourfold hollow", "nearest_neighbours_A": "4 Ag at 2.60", "height_over_the_clean_slab's_outermost_atom_A": 1.57, "most_displaced_atom_of_the_slab": "Ag, by 0.08 Å", "adatom's_Bader_charge_e": 0.19, "adatom's_Hirshfeld_moment_muB": 0.0, "change_in_the_work_function_eV": -0.03, "atoms_around_the_adatom_A": "Zn 0.00 0.00 0.00; Ag 1.49 -1.49 -1.53; Ag -1.49 -1.49 -1.53; Ag -1.49 1.49 -1.53; Ag 1.49 1.49 -1.53; Ag 0.00 0.00 -3.59"}, "saddle of the hop": {"energy_over_the_lowest_site_eV": 0.373, "place": "a bridge", "nearest_neighbours_A": "1 Ag at 2.57, 1 Ag at 2.58", "height_over_the_clean_slab's_outermost_atom_A": 2.13, "most_displaced_atom_of_the_slab": "Ag, by 0.04 Å", "adatom's_Bader_charge_e": 0.13, "adatom's_Hirshfeld_moment_muB": 0.0, "change_in_the_work_function_eV": -0.06, "adatom's_rough_share_of_the_motion_along_the_path": 0.97, "atoms_around_the_adatom_A": "Zn 0.00 0.00 0.00; Ag 1.47 0.00 -2.11; Ag -1.48 0.00 -2.11; Ag 1.44 -2.87 -2.12; Ag 1.44 2.88 -2.12; Ag -1.45 -2.88 -2.12; Ag -1.45 2.88 -2.12"}, "saddle of the exchange": {"energy_over_the_lowest_site_eV": 0.509, "nearest_neighbours_A": "1 Ag at 2.49, 2 Ag at 2.50, 1 Ag at 2.78, 1 Ag at 2.80", "height_over_the_clean_slab's_outermost_atom_A": 0.73, "most_displaced_atom_of_the_slab": "Ag, by 1.61 Å, with its neighbours 1 Zn at 2.49, 2 Ag at 2.64, 1 Ag at 2.94, 1 Ag at 3.07 Å", "adatom's_Bader_charge_e": 0.25, "adatom's_Hirshfeld_moment_muB": 0.0, "change_in_the_work_function_eV": -0.01, "adatom's_rough_share_of_the_motion_along_the_path": 0.53, "atoms_around_the_adatom_A": "Zn 0.00 0.00 0.00; Ag -1.74 -1.75 0.34; Ag -1.04 2.15 -0.73; Ag 2.15 -1.04 -0.73; Ag 1.90 1.90 -0.71; Ag 0.50 0.50 -2.71; Ag -2.35 0.58 -2.72; Ag 0.58 -2.35 -2.72; Ag -3.92 -0.75 -0.76; Ag -0.74 -3.92 -0.76; Ag -2.26 -2.26 -2.64"}, "end of the exchange": {"nearest_neighbours_A": "1 Ag at 2.58, 1 Ag at 2.68, 2 Ag at 2.75, 2 Ag at 2.77, 1 Ag at 2.81, 1 Ag at 3.01, 1 Ag at 3.02", "height_over_the_clean_slab's_outermost_atom_A": -0.17, "most_displaced_atom_of_the_slab": "Ag, by 2.40 Å, with its neighbours 1 Zn at 2.58, 2 Ag at 2.70, 1 Ag at 2.81 Å", "place": "in the place of the atom that it pushed out", "adatom's_Bader_charge_e": 0.28, "adatom's_Hirshfeld_moment_muB": 0.0, "change_in_the_work_function_eV": -0.14, "atoms_around_the_adatom_A": "Zn 0.00 0.00 0.00; Ag -1.32 -1.32 1.79; Ag 1.37 1.37 -1.85; Ag -1.51 1.37 -1.85; Ag 1.37 -1.51 -1.85; Ag -0.07 2.77 0.15; Ag 2.77 -0.07 0.15; Ag -1.51 -1.50 -1.84; Ag 0.01 -3.01 0.15; Ag -3.01 0.00 0.15; Ag -0.07 -0.06 -3.88; Ag 2.82 2.82 0.16; Ag 2.85 -2.95 0.15; Ag -2.95 2.85 0.15; Ag -2.95 -2.95 0.20"}}, "clean_surface": {"work_function_eV": {"r²SCAN+rVV10": 4.29, "PBEsol": 4.39, "RPBE": 4.06}, "top_layer's_d_band_centre_from_the_Fermi_level_eV": {"r²SCAN+rVV10": {"Ag": -4.38}}}, "free_atom": {"moment_muB": {"r²SCAN+rVV10": 0.0, "PBEsol": 0.0, "RPBE": 0.0}}, "run_times": ["r²SCAN+rVV10 relaxation of a bulk metal in the DFT code (1 atoms): 8 s on 8 vCPUs (AMD EPYC).", "r²SCAN+rVV10 relaxation of a clean slab (80 atoms): 456 s on 16 vCPUs (AMD EPYC).", "search for sites and paths on the learned potential PET-MAD-S v1.6.0 (81 atoms): 159 s on 8 vCPUs (AMD EPYC).", "r²SCAN+rVV10 single points that steer the search in the DFT code, 3 runs (81 atoms): 10 to 17 s each on one H100.", "search for sites and paths on the learned potential PET-MAD-S v1.6.0, corrected to the DFT points so far, 2 runs (81 atoms): 215 to 259 s each on 8 vCPUs (AMD EPYC).", "r²SCAN+rVV10 points that settle a minimum, and its search for lower states, in the DFT code, 2 runs (81 atoms): 39 to 48 s each on one H100.", "r²SCAN+rVV10 points that settle a saddle, and its search for lower states, in the DFT code, 2 runs (81 atoms): 43 to 50 s each on one H100.", "r²SCAN+rVV10 single point of a clean slab, with the search for lower states, in the DFT code (80 atoms): 440 s on 16 vCPUs (AMD EPYC).", "r²SCAN+rVV10 states of a free atom in the DFT code (1 atoms): 23 s on 8 vCPUs (AMD EPYC).", "r²SCAN+rVV10 single points for the adatom's vibrations in the DFT code, 2 runs (81 atoms): 24 to 28 s each on one H100.", "PBEsol relaxation of a bulk metal in the DFT code (1 atoms): 8 s on 8 vCPUs (AMD EPYC).", "PBEsol relaxation of a clean slab, 2 runs (80 atoms): 26 to 237 s each on 16 vCPUs (AMD EPYC).", "PBEsol single point of a clean slab, with the search for lower states, in the DFT code (80 atoms): 247 s on 16 vCPUs (AMD EPYC).", "PBEsol states of a free atom in the DFT code (1 atoms): 11 s on 8 vCPUs (AMD EPYC).", "PBEsol points that settle a minimum, and its search for lower states, in the DFT code (81 atoms): 26 s on one H100.", "PBEsol points that settle a saddle, and its search for lower states, in the DFT code, 2 runs (81 atoms): 36 to 39 s each on one H100.", "RPBE relaxation of a bulk metal in the DFT code (1 atoms): 8 s on 8 vCPUs (AMD EPYC).", "RPBE relaxation of a clean slab, 2 runs (80 atoms): 24 to 261 s each on 16 vCPUs (AMD EPYC).", "RPBE single point of a clean slab, with the search for lower states, in the DFT code (80 atoms): 280 s on 16 vCPUs (AMD EPYC).", "RPBE states of a free atom in the DFT code (1 atoms): 7 s on 8 vCPUs (AMD EPYC).", "RPBE points that settle a minimum, and its search for lower states, in the DFT code (81 atoms): 32 s on one H100.", "RPBE points that settle a saddle, and its search for lower states, in the DFT code, 2 runs (81 atoms): 37 to 41 s each on one H100."]}